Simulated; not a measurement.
{"formula": "ZrS3", "space_group": "Cmcm", "property": "lattice thermal conductivity", "of": {"temperature_K": 300}, "method": {"name": "harmonic phonons by finite displacements in r²SCAN+rVV10", "program": "Our DFT code for the forces and phonopy 4.13 for the interpolation, with our own scripts for the force constants and sums", "known_error": "In our tests of r²SCAN, 11 of 136 crystals with a measured structure had an imaginary mode, and in 7 crystals whose lowest mode was at 20i to 73i cm⁻¹, VASP's lay within 9 cm⁻¹ of it."}, "notes": ["Wavevectors q are in the reciprocal axes of the conventional cell. After ≡ comes the shortest equivalent one.", "The remaining notes are on the crystal's structure and ground state.", "The gap in r²SCAN+rVV10 is typically 20 to 30% too narrow, by our tests."], "caution": "The crystal's structure or ground state is in some doubt; see the notes after the results.", "values": {"conductivity_W_per_m_K": null}, "structure": {"cell": {"a": 5.144, "b": 18.237, "c": 3.637}, "sites": [["Zr", "4c", 0, 0.1742, 0.25], ["S", "4c", 0, 0.7233, 0.25], ["S", "8g", 0.2015, 0.9118, 0.25]], "relaxed_in": "r²SCAN+rVV10", "starting_structure": "a calculated one from the Alexandria database"}, "ground_state": {"method": "r²SCAN+rVV10", "program": "our DFT code", "energy_above_hull_meV_per_atom": 7, "magnetic_order": "none"}, "notes_on_the_results": {"notes": ["No conductivity was calculated, since the Boltzmann equation needs every phonon to be real.", "There are imaginary modes at 1 of the 8 wavevectors that were calculated. The lowest calculated mode is 20i cm⁻¹ at the zone-boundary point q = (1, 0, 0) ≡ (0, 1, 0). It has 54% of its kinetic energy on S and 46% on Zr, and moves the atoms mostly along a. S moves furthest. So the crystal would probably distort at 0 K, unless zero-point motion prevents it. Heat can make such a structure stable, which harmonic phonons can't show.", "The remaining notes are on the crystal's structure and ground state.", "The crystal lies 7 meV per atom above another structure of this formula, one from the Materials Project in space group P2_1/m."]}, "run_times": {"this_property": ["Our DFT code, r²SCAN+rVV10 single point, 9 runs (8 atoms, 144 k-points): 13 to 25 s each on 4 vCPUs (AMD EPYC), summing to 3.2 min.", "Our DFT code, r²SCAN+rVV10 single point, 39 runs: from 9 s (16 atoms, 72 k-points) to 26 s (32 atoms, 36 k-points) on 16 vCPUs (AMD EPYC), summing to 10 min.", "Our DFT code, r²SCAN DFPT permittivity and Born charges with their ground state (8 atoms, 120 k-points, further k-points of its own for the field's response): 16 s on 16 vCPUs (AMD EPYC).", "phonopy, phonon spectrum and thermal properties from given force constants (8 atoms): 2 s on 4 vCPUs (Intel Xeon).", "phonopy, phonon density of states from given force constants (8 atoms): 2 s on 4 vCPUs (Intel Xeon).", "Together these used 3.0 vCPU-hours."]}}